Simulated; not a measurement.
{"formula": "PdF2", "space_group": "P2_1/c", "property": "electronic permittivity and Born charges", "method": {"name": "HSE06 perturbation theory, with the ions held, on the structure from r²SCAN+rVV10", "program": "dft", "known_error": "In our tests of HSE06 on 19 crystals without moments, the electronic permittivity was typically 2% from the measured one, and at worst 35% too low."}, "notes": ["The indices and the reflectance, at normal incidence, hold well below the gap and above the vibrations, and the polarisability is by Clausius and Mossotti's relation. A single permittivity is a mean over directions, and the single index and the reflectance follow from the mean electronic permittivity. The principal indices are listed lowest first, and the birefringence is their spread.", "Tensors have x along a and y in the plane of a and b, and a Born tensor is that of the atom at its site's listed position, with a row for each direction of the field.", "The structure's stability wasn't tested in HSE06."], "caution": "Some of these results are doubtful; see the notes after them.", "structure": {"cell": {"a": 4.103, "b": 3.761, "c": 5.624, "beta": 111.98}, "sites": [["Pd", "2a", 0, 0, 0], ["F", "4e", 0.272, 0.2358, 0.8178]], "relaxed_in": "r²SCAN+rVV10", "starting_structure": "a calculated one from the Open Quantum Materials Database"}, "values": {"electronic_permittivity": 3.37, "refractive_index": 1.84, "principal_refractive_indices": [1.652, 1.803, 2.031], "birefringence": 0.379, "reflectance_below_the_gap": 0.087, "electronic_polarisability_Å3_per_formula_unit": 4.24, "electronic_permittivity_tensor": [[2.93, 0, -0.49], [0, 3.25, 0], [-0.49, 0, 3.93]], "born_charges_e": [{"site": "Pd", "mean": 2.03, "tensor": [[1.6, 0.46, -0.52], [0.91, 1.8, 0.47], [-0.53, 0.26, 2.7]]}, {"site": "F", "mean": -1.02, "tensor": [[-0.8, -0.22, 0.26], [-0.2, -0.9, 0.7], [0.27, 0.66, -1.35]]}]}, "ground_state": {"method": "r²SCAN+rVV10", "program": "dft", "energy_above_hull_meV_per_atom": 74, "magnetic_order": "none"}, "notes_on_the_results": {"notes": ["Light that passes straight through the layers has indices of 1.803 and 2.031, which differ by 0.228.", "Where the gap without exact exchange is narrow or closed, as it is here, HSE06's electronic permittivity can be far off.", "The remaining notes are on the crystal's structure and ground state.", "The crystal lies 74 meV per atom above another structure of this formula, a measured one (COD 1008246) in space group Pa-3.", "Another structure of this formula, a measured one (COD 2310524) in space group P4_2/mnm, lies 56 meV per atom below the crystal.", "In our tests on compounds of Rh, Ir, Pd, Pt or Au with oxygen or a halogen, so narrow a gap in r²SCAN+rVV10 was typically 45 to 65% narrower than HSE06's, which may itself be too wide."]}, "run_times": {"this_property": ["HSE06 single point (6 atoms, 96 k-points): 10 s on 16 vCPUs (Intel Xeon).", "HSE06 DFPT permittivity and Born charges with their ground state (6 atoms, 96 k-points, further k-points of its own for the field's response): 53 s on 16 vCPUs (Intel Xeon).", "Together these used 17 vCPU-minutes."]}}